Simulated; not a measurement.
{"formula": "KCeBe2H8", "space_group": "R-3m", "property": "electric field gradients and quadrupole couplings", "method": {"name": "r²SCAN", "program": "dft", "known_error": "In our tests on 74 crystals, none a known magnet or with a U, 83 quadrupole couplings lay typically 10% from the measured ones, but small ones can be far off, and in four salts with nearly degenerate d orbitals Fe's Mössbauer splittings were mostly 1.6 to 3 times too large."}, "notes": ["The gradients are for atoms at rest. Vzz is the tensor's principal value of largest size. A coupling is the size of eQVzz/h, for the isotope's tabulated quadrupole moment Q (Stone, IAEA, INDC(NDS)-0833, 2021). A site's number counts its element's sites in the structure's order.", "Spin–orbit coupling is left out, which can move the gradients at and beside Ce. In our tests it moved some heavy elements' by next to nothing, and Bi's in Bi₂Se₃ by over half.", "The gradients are those of the magnetic state, whose order, uneven filling of the orbitals or slight distortion can give a site a gradient or an asymmetry that the structure's symmetry forbids. Where it makes a site's atoms differ, the largest is given. An NQR line leaves out the hyperfine field of that order, which would split it.", "Our tests had no ²H.", "The remaining notes are on the crystal's structure and ground state.", "r²SCAN leaves the 4f electron of trivalent Ce at the Fermi level, which can make an insulator a metal. A partly filled 4f shell has several states in r²SCAN, and a calculation can end in one that is up to 0.1 eV per atom above the lowest.", "r²SCAN can choose the wrong magnetic order, or give one to a crystal that really has none."], "caution": "The crystal's structure or ground state is in some doubt; see the notes after the results.", "structure": {"cell": {"a": 4.684, "c": 20.986}, "sites": [["K", "3a", 0, 0, 0], ["Ce", "3b", 0, 0, 0.5], ["Be", "6c", 0, 0, 0.2365], ["H", "6c", 0, 0, 0.1654], ["H", "18h", 0.1674, 0.8326, 0.4101]], "relaxed_in": "r²SCAN", "starting_structure": "a calculated one from the Alexandria database"}, "values": {"sites": {"K": {"Vzz_1e21_V_per_m2": 0.005, "asymmetry": 0.1, "Vzz_axis": "along c", "isotope": "39K", "quadrupole_coupling_size_MHz": 0.0079, "highest_NQR_line_MHz": 0.004}, "Ce": {"Vzz_1e21_V_per_m2": null}, "Be": {"Vzz_1e21_V_per_m2": 0.39, "asymmetry": 0.0, "isotope": "9Be", "quadrupole_coupling_size_MHz": 0.505, "highest_NQR_line_MHz": 0.252}, "H1": {"Vzz_1e21_V_per_m2": 0.56, "asymmetry": 0.0, "isotope": "2H", "quadrupole_coupling_size_MHz": 0.039, "highest_NQR_line_MHz": 0.029}, "H2": {"Vzz_1e21_V_per_m2": 0.84, "asymmetry": 0.37, "isotope": "2H", "quadrupole_coupling_size_MHz": 0.058, "highest_NQR_line_MHz": 0.049}}}, "ground_state": {"method": "r²SCAN", "program": "dft", "energy_above_hull_meV_per_atom": 0, "magnetic_order": "antiferromagnetic", "kind_of_order_is_decided_in_this_method": false}, "notes_on_the_results": {"notes": ["In 10²¹ V/m², Vzz comes out as −14.6 (asymmetry 0.00) at Ce. That isn't given as a value, since the f shell may be partly filled, and this calculation can't be relied on for which of its orbitals are filled.", "The remaining notes are on the crystal's structure and ground state.", "The magnetic order is undecided, since the states that were compared may fill their orbitals differently.", "Beside the open 4f shell of trivalent Ce, the gap in r²SCAN usually opens at the 4f levels, and one of this size was typically a third of HSE06's in our tests."]}, "run_times": {"this_property": ["r²SCAN single point with electric field gradients (24 atoms, 162 k-points, spin-polarised): 17 s on 16 vCPUs (Intel Xeon)."]}}